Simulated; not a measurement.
{"formula": "YBiO2F2", "space_group": "P-4m2", "property": "spin–orbit splittings at the band edges", "method": {"name": "r²SCAN with spin–orbit coupling", "program": "dft", "known_error": "In our tests on 11 semiconductors with no atom heavier than tellurium, r²SCAN's split-off energies were typically 5% under the measured ones (in Carrier and Wei, arXiv:cond-mat/0403409), while its gaps are usually too narrow, and its spin splittings have had only one test against measurement (Sakano et al., arXiv:1205.3005)."}, "notes": ["The bands, and so the gap, were made self-consistent with spin–orbit coupling, with no atom moved.", "Coordinates of k are in the reciprocal axes of the conventional cell.", "The remaining notes are on the crystal's structure and ground state.", "With spin–orbit coupling a gap in r²SCAN is usually too narrow, so it needn't be nearer the real one than the gap without."], "structure": {"cell": {"a": 3.885, "c": 5.583}, "sites": [["Y", "1a", 0, 0, 0], ["Bi", "1c", 0.5, 0.5, 0.5], ["O", "2g", 0, 0.5, 0.2565], ["F", "2g", 0, 0.5, 0.7847]], "relaxed_in": "r²SCAN", "starting_structure": "a calculated one from the Materials Project"}, "values": {"r²SCAN_gap_without_the_coupling_eV": 2.59, "r²SCAN_gap_with_the_coupling_eV": 2.09, "valence_top_at": "A", "conduction_bottom_at": "near k = (0.04, 0.02, 0.5)", "valence_spin_splitting_meV": 0, "valence_spin_splitting_coefficient_α_eV_Å": "under 0.05", "conduction_spin_splitting_meV": 190, "conduction_spin_splitting_coefficient_α_eV_Å": 1.3}, "ground_state": {"method": "r²SCAN", "program": "dft", "energy_above_hull_meV_per_atom": 100, "magnetic_order": "none"}, "notes_on_the_results": {"notes": ["Without the coupling, neither edge is a threefold level that lies clear of the other bands, so no split-off energy is given.", "Spins at the valence edge: the band's two branches lie within 1 meV of each other. Near A they have no splitting that is linear in k, or one with a coefficient under 0.05 eV Å. The fit gives about 0.027, which is too small to be resolved here.", "Spins at the conduction edge: the band's two branches lie 192 meV apart. The edge lies 0.075 Å⁻¹ from Z, where time reversal makes them meet, and 49 meV lower than the band there. Near Z they part by 2αk, with a linear coefficient α of 1.29 eV Å across [0 0 1] and next to nothing along it. The spins turn the opposite way to k as k goes round the point, in Dresselhaus's pattern. Their component along any one axis makes up at most 50% of their squared length, with each direction of k weighted by its splitting squared. Rashba's pattern makes up 0% of the spins' squared length, with the same weights.", "The remaining notes are on the crystal's structure and ground state.", "Without spin–orbit coupling, a wide gap in r²SCAN of an oxide of Bi is typically within about 10% of the measured edge of absorption."]}, "run_times": {"this_property": ["r²SCAN+SOC single point with band energies (6 atoms, 100 k-points, with a search for the band edges over many further k-points): 11 s on 16 vCPUs (AMD EPYC)."]}}